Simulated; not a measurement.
{"formula": "CuFeV4O12", "space_group": "C2", "property": "effective masses", "method": {"name": "r²SCAN+U without spin–orbit coupling or phonons, as the bare bands' conductivity masses, averaged over each edge's carriers at 300 K", "program": "The DFT code and BoltzTraP2 26.3.1"}, "notes": ["A carrier's mass is the harmonic mean over directions.", "The distance to the next band is the least at one k-point, among the states within 0.1 eV of the edge.", "The moments are held in their order, which a real crystal may have lost at 300 K. Another order, even of nearly the same energy, can halve or double a heavy mass.", "These masses can depend strongly on the U, and with the same U two codes differed by a quarter in one of our tests. Real carriers in such a crystal may hop as small polarons, which are left out.", "The remaining notes are on the crystal's structure and ground state.", "r²SCAN binds monovalent Cu in oxides too weakly against divalent Cu and the metal, by about 0.1 eV for each Cu atom in our test against measurement. So it makes Cu₂O unstable against CuO and Cu, though the real one is stable.", "In our tests on oxides, the gap in r²SCAN with a U missed measured ones by 0.5 eV on average, and was about as often too wide as too narrow.", "r²SCAN+U can choose the wrong magnetic order, or give one to a crystal that really has none."], "caution": "Some of these results are doubtful; see the notes after them.", "values": {"electron_mass_mₑ": 8.0, "electron_masses_by_direction_mₑ": {"at 5° from c": 4.8, "along b": 7.8, "at 5° from the normal to the bc plane": 25}, "electron_density_of_states_mass_mₑ": 5.1, "effective_density_of_conduction_states_at_300_K_per_cm3": 2.9e+20, "distance_to_the_next_conduction_band_of_its_spin_eV": 0.05, "hole_mass_mₑ": 30, "hole_masses_by_direction_mₑ": {"along c": 20, "along b": 36, "normal to the bc plane": 49}, "hole_density_of_states_mass_mₑ": 15, "effective_density_of_valence_states_at_300_K_per_cm3": 1.5e+21, "distance_to_the_next_valence_band_of_its_spin_eV": 0.0}, "structure": {"cell": {"a": 9.907, "b": 8.884, "c": 5.794, "beta": 110.34}, "sites": [["Cu", "2a", 0, -0.0023, 0], ["Fe", "2b", 0, 0.8227, 0.5], ["V", "4c", 0.2002, 0.4965, 0.4894], ["V", "4c", 0.2062, 0.314, -0.0001], ["O", "4c", 0.1108, 0.8293, 0.8697], ["O", "4c", 0.1191, 0.9877, 0.4141], ["O", "4c", 0.1337, 0.4124, 0.1982], ["O", "4c", 0.141, 0.6744, 0.4713], ["O", "4c", 0.1451, 0.3928, 0.6984], ["O", "4c", 0.1541, 0.1384, 0.9838]], "relaxed_in": "r²SCAN+U (U = 2.5 eV on Fe and 1 eV on V)", "starting_structure": "a calculated one from the Materials Project"}, "ground_state": {"method": "r²SCAN+U", "program": "dft", "energy_above_hull_meV_per_atom": 19, "magnetic_order": "antiferromagnetic", "kind_of_order_is_decided_in_this_method": false}, "notes_on_the_results": {"notes": ["The gap of these bands, 0.45 eV, is well under HSE06's, 1.11, but HSE06 can overstate the gaps of such compounds, so either may be the nearer.", "The real crystal may be a metal, without these band edges.", "The magnetic cell is twice as large as the crystal's primitive cell. That folds the bands, so the next band can be the same one, brought from another wavevector.", "The remaining notes are on the crystal's structure and ground state.", "The magnetic order is undecided, since the lowest states are too close to rank with confidence.", "The gap depends on the order: in r²SCAN+U and on the same k-points, another state, with a net moment of 5.0 μB per formula unit, has a gap that is 0.17 eV narrower."], "on_the_method": {"known_error": "We have no test on magnets or on bands as narrow as its electrons' and holes', whose masses depend strongly on the functional and the U, and whose real carriers often hop as small polarons."}}, "run_times": {"this_property": ["r²SCAN+U single point with band energies, 5 runs (36 atoms, 84 k-points, spin-polarised): from 50 s (bands at 1 k-point) to 6.7 min (bands at 320 k-points) on 16 vCPUs (AMD EPYC), summing to 17 min.", "BoltzTraP2, band interpolation and Boltzmann transport (36 atoms, 18 bands, 93 irreducible k-points): 6 s on 4 vCPUs (AMD EPYC).", "Together these used 4.6 vCPU-hours."]}}